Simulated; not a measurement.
{"series": "A film of polar (Pca2₁) ZrO₂, at the polar bulk's lattice, between Ir(111) electrodes", "what_changes": "the film's orientation", "about": "These values are gathered from the members' own records, and the series may have further members that aren't given here. A pair of members is compared in the methods that have both. The methods disagree on it if two put it in opposite orders, each by more than any stated margin, and it's otherwise too close to tell if one is within that margin. Signs are counted likewise. A percentage is null where the mean size is within the margin. Agreement between methods doesn't show that they're right.", "quantities": [{"quantity": "the electron barrier at the top electrode, with the polarisation pointing towards it, with HSE06's band edges, in eV", "methods_and_checks": ["Each is a shorted, periodic stack at 0 K, relaxed in r²SCAN+rVV10 in VASP from one domain, with interfaces that the learned potential PET-MAD proposed. The other methods are single points on that structure. The electrodes are strained onto the film, by amounts and in cells that can differ between members. An alloy is one ordered arrangement. A stack with an electrode of pure Fe, Co or Ni has collinear spin, and any other has no spin, even if it's magnetic. A barrier is the distance from the Fermi level to the film's band edge, extrapolated to its outermost cations along the straight line of the electrostatic potential at its middle's atoms, whose slope is the field. In a polar (001) fluorite that line is fitted with a tail from each face, which falls to 31% a plane, so its field is the one that the middle would have without the faces' distortions. The values with HSE06's edges are r²SCAN+rVV10's, moved by HSE06's shift of the edge in the film's bulk, so for one bulk their changes are r²SCAN+rVV10's own. These ideal interfaces miss our marks against measured ones, which are rough, oxidised and full of defects. Our 52 barriers with HSE06's edges are a mean of 0.6 eV (28%) off, counting three that we couldn't calculate as wholly wrong, and their changes between electrodes 0.47 eV (94%), with 71% of signs right. In GaN the Fermi level always came out too near the valence band, by up to 1.2 eV. In our own tests, HSE06 in the whole stack differed from its edges alone by a mean of 0.15 eV, and by up to 0.7 (25%). An electrode twice as thick moved two stacks' barriers by up to 0.07 eV (3%), and Quantum ESPRESSO matched VASP's PBEsol barriers to a mean of 0.01 eV (under 1%). Faces of nearly the same energy can have very different barriers, and the search can miss a lower one. Between HfO₂, Hf₀.₅Zr₀.₅O₂ and ZrO₂ on one electrode, beyond the usual shift between those films, 30% of the barriers differed by over 0.25 eV (14% of their mean), and the worst by 2.5 eV, which can reverse the change on switching. So such a difference may come from the face that was found, and not from the film or electrode."], "members": [{"member": "(001), 8 cation planes thick", "note": "Its cell has 80 Å², with an electrode strained by up to 6%. The film is reconstructed at the face that the polarisation points away from, which can move a barrier by several tenths of an eV.", "HSE06's edges on r²SCAN+rVV10's line-up": 2.88}, {"member": "(111), 6 cation planes thick", "note": "Its cell has 46 Å², with an electrode strained by up to 2%.", "HSE06's edges on r²SCAN+rVV10's line-up": 2.5}]}, {"quantity": "the electron barrier at the top electrode, with the polarisation pointing towards it, in eV", "methods_and_checks": ["Each is a shorted, periodic stack at 0 K, relaxed in r²SCAN+rVV10 in VASP from one domain, with interfaces that the learned potential PET-MAD proposed. The other methods are single points on that structure. The electrodes are strained onto the film, by amounts and in cells that can differ between members. An alloy is one ordered arrangement. A stack with an electrode of pure Fe, Co or Ni has collinear spin, and any other has no spin, even if it's magnetic. A barrier is the distance from the Fermi level to the film's band edge, extrapolated to its outermost cations along the straight line of the electrostatic potential at its middle's atoms, whose slope is the field. In a polar (001) fluorite that line is fitted with a tail from each face, which falls to 31% a plane, so its field is the one that the middle would have without the faces' distortions. These ideal interfaces miss our marks against measured ones, which are rough, oxidised and full of defects. Our 52 barriers with HSE06's edges are a mean of 0.6 eV (28%) off, counting three that we couldn't calculate as wholly wrong, and their changes between electrodes 0.47 eV (94%), with 71% of signs right. In GaN the Fermi level always came out too near the valence band, by up to 1.2 eV. In our own tests, HSE06 in the whole stack differed from its edges alone by a mean of 0.15 eV, and by up to 0.7 (25%). An electrode twice as thick moved two stacks' barriers by up to 0.07 eV (3%), and Quantum ESPRESSO matched VASP's PBEsol barriers to a mean of 0.01 eV (under 1%). Faces of nearly the same energy can have very different barriers, and the search can miss a lower one. Between HfO₂, Hf₀.₅Zr₀.₅O₂ and ZrO₂ on one electrode, beyond the usual shift between those films, 30% of the barriers differed by over 0.25 eV (14% of their mean), and the worst by 2.5 eV, which can reverse the change on switching. So such a difference may come from the face that was found, and not from the film or electrode."], "members": [{"member": "(001), 8 cation planes thick", "note": "Its cell has 80 Å², with an electrode strained by up to 6%. The film is reconstructed at the face that the polarisation points away from, which can move a barrier by several tenths of an eV.", "r²SCAN+rVV10": 2.47, "PBEsol": 2.16, "LDA": 2.11, "RPBE": 2.22, "TASK": 2.89}, {"member": "(111), 6 cation planes thick", "note": "Its cell has 46 Å², with an electrode strained by up to 2%.", "r²SCAN+rVV10": 2.09, "PBEsol": 1.78, "LDA": 1.73, "RPBE": 1.84, "TASK": 2.49}], "agreement": {"margin": 0.05, "all methods": {"on_each_member's_sign": {"agree": 2, "disagree": 0}, "on_each_pair's_order": {"agree": 1, "disagree": 0}}, "PBEsol against r²SCAN+rVV10": {"on_each_member's_sign": {"agree": 2, "disagree": 0}, "on_each_pair's_order": {"agree": 1, "disagree": 0}, "mean_difference": -0.31, "mean_absolute_difference_as_percent_of_the_mean_size": 13.6, "mean_absolute_difference_in_changes_between_members_as_percent_of_their_mean_size": 0.0}, "LDA against r²SCAN+rVV10": {"on_each_member's_sign": {"agree": 2, "disagree": 0}, "on_each_pair's_order": {"agree": 1, "disagree": 0}, "mean_difference": -0.36, "mean_absolute_difference_as_percent_of_the_mean_size": 15.8, "mean_absolute_difference_in_changes_between_members_as_percent_of_their_mean_size": 0.0}, "RPBE against r²SCAN+rVV10": {"on_each_member's_sign": {"agree": 2, "disagree": 0}, "on_each_pair's_order": {"agree": 1, "disagree": 0}, "mean_difference": -0.25, "mean_absolute_difference_as_percent_of_the_mean_size": 11.0, "mean_absolute_difference_in_changes_between_members_as_percent_of_their_mean_size": 0.0}, "TASK against r²SCAN+rVV10": {"on_each_member's_sign": {"agree": 2, "disagree": 0}, "on_each_pair's_order": {"agree": 1, "disagree": 0}, "mean_difference": 0.41, "mean_absolute_difference_as_percent_of_the_mean_size": 18.0, "mean_absolute_difference_in_changes_between_members_as_percent_of_their_mean_size": 5.3}}}, {"quantity": "the electron barrier at the top electrode, with the polarisation pointing away from it, with HSE06's band edges, in eV", "methods_and_checks": ["Each is a shorted, periodic stack at 0 K, relaxed in r²SCAN+rVV10 in VASP from one domain, with interfaces that the learned potential PET-MAD proposed. The other methods are single points on that structure. The electrodes are strained onto the film, by amounts and in cells that can differ between members. An alloy is one ordered arrangement. A stack with an electrode of pure Fe, Co or Ni has collinear spin, and any other has no spin, even if it's magnetic. A barrier is the distance from the Fermi level to the film's band edge, extrapolated to its outermost cations along the straight line of the electrostatic potential at its middle's atoms, whose slope is the field. In a polar (001) fluorite that line is fitted with a tail from each face, which falls to 31% a plane, so its field is the one that the middle would have without the faces' distortions. The values with HSE06's edges are r²SCAN+rVV10's, moved by HSE06's shift of the edge in the film's bulk, so for one bulk their changes are r²SCAN+rVV10's own. These ideal interfaces miss our marks against measured ones, which are rough, oxidised and full of defects. Our 52 barriers with HSE06's edges are a mean of 0.6 eV (28%) off, counting three that we couldn't calculate as wholly wrong, and their changes between electrodes 0.47 eV (94%), with 71% of signs right. In GaN the Fermi level always came out too near the valence band, by up to 1.2 eV. In our own tests, HSE06 in the whole stack differed from its edges alone by a mean of 0.15 eV, and by up to 0.7 (25%). An electrode twice as thick moved two stacks' barriers by up to 0.07 eV (3%), and Quantum ESPRESSO matched VASP's PBEsol barriers to a mean of 0.01 eV (under 1%). Faces of nearly the same energy can have very different barriers, and the search can miss a lower one. Between HfO₂, Hf₀.₅Zr₀.₅O₂ and ZrO₂ on one electrode, beyond the usual shift between those films, 30% of the barriers differed by over 0.25 eV (14% of their mean), and the worst by 2.5 eV, which can reverse the change on switching. So such a difference may come from the face that was found, and not from the film or electrode."], "members": [{"member": "(001), 8 cation planes thick", "note": "Its cell has 80 Å², with an electrode strained by up to 6%. The film is reconstructed at the face that the polarisation points away from, which can move a barrier by several tenths of an eV.", "HSE06's edges on r²SCAN+rVV10's line-up": 2.92}, {"member": "(111), 6 cation planes thick", "note": "Its cell has 46 Å², with an electrode strained by up to 2%.", "HSE06's edges on r²SCAN+rVV10's line-up": 2.3}]}, {"quantity": "the electron barrier at the top electrode, with the polarisation pointing away from it, in eV", "methods_and_checks": ["Each is a shorted, periodic stack at 0 K, relaxed in r²SCAN+rVV10 in VASP from one domain, with interfaces that the learned potential PET-MAD proposed. The other methods are single points on that structure. The electrodes are strained onto the film, by amounts and in cells that can differ between members. An alloy is one ordered arrangement. A stack with an electrode of pure Fe, Co or Ni has collinear spin, and any other has no spin, even if it's magnetic. A barrier is the distance from the Fermi level to the film's band edge, extrapolated to its outermost cations along the straight line of the electrostatic potential at its middle's atoms, whose slope is the field. In a polar (001) fluorite that line is fitted with a tail from each face, which falls to 31% a plane, so its field is the one that the middle would have without the faces' distortions. These ideal interfaces miss our marks against measured ones, which are rough, oxidised and full of defects. Our 52 barriers with HSE06's edges are a mean of 0.6 eV (28%) off, counting three that we couldn't calculate as wholly wrong, and their changes between electrodes 0.47 eV (94%), with 71% of signs right. In GaN the Fermi level always came out too near the valence band, by up to 1.2 eV. In our own tests, HSE06 in the whole stack differed from its edges alone by a mean of 0.15 eV, and by up to 0.7 (25%). An electrode twice as thick moved two stacks' barriers by up to 0.07 eV (3%), and Quantum ESPRESSO matched VASP's PBEsol barriers to a mean of 0.01 eV (under 1%). Faces of nearly the same energy can have very different barriers, and the search can miss a lower one. Between HfO₂, Hf₀.₅Zr₀.₅O₂ and ZrO₂ on one electrode, beyond the usual shift between those films, 30% of the barriers differed by over 0.25 eV (14% of their mean), and the worst by 2.5 eV, which can reverse the change on switching. So such a difference may come from the face that was found, and not from the film or electrode."], "members": [{"member": "(001), 8 cation planes thick", "note": "Its cell has 80 Å², with an electrode strained by up to 6%. The film is reconstructed at the face that the polarisation points away from, which can move a barrier by several tenths of an eV.", "r²SCAN+rVV10": 2.51, "PBEsol": 2.16, "LDA": 2.12, "RPBE": 2.21, "TASK": 2.92}, {"member": "(111), 6 cation planes thick", "note": "Its cell has 46 Å², with an electrode strained by up to 2%.", "r²SCAN+rVV10": 1.89, "PBEsol": 1.6, "LDA": 1.55, "RPBE": 1.66, "TASK": 2.29}], "agreement": {"margin": 0.05, "all methods": {"on_each_member's_sign": {"agree": 2, "disagree": 0}, "on_each_pair's_order": {"agree": 1, "disagree": 0}}, "PBEsol against r²SCAN+rVV10": {"on_each_member's_sign": {"agree": 2, "disagree": 0}, "on_each_pair's_order": {"agree": 1, "disagree": 0}, "mean_difference": -0.32, "mean_absolute_difference_as_percent_of_the_mean_size": 14.5, "mean_absolute_difference_in_changes_between_members_as_percent_of_their_mean_size": 9.7}, "LDA against r²SCAN+rVV10": {"on_each_member's_sign": {"agree": 2, "disagree": 0}, "on_each_pair's_order": {"agree": 1, "disagree": 0}, "mean_difference": -0.365, "mean_absolute_difference_as_percent_of_the_mean_size": 16.6, "mean_absolute_difference_in_changes_between_members_as_percent_of_their_mean_size": 8.1}, "RPBE against r²SCAN+rVV10": {"on_each_member's_sign": {"agree": 2, "disagree": 0}, "on_each_pair's_order": {"agree": 1, "disagree": 0}, "mean_difference": -0.265, "mean_absolute_difference_as_percent_of_the_mean_size": 12.0, "mean_absolute_difference_in_changes_between_members_as_percent_of_their_mean_size": 11.3}, "TASK against r²SCAN+rVV10": {"on_each_member's_sign": {"agree": 2, "disagree": 0}, "on_each_pair's_order": {"agree": 1, "disagree": 0}, "mean_difference": 0.405, "mean_absolute_difference_as_percent_of_the_mean_size": 18.4, "mean_absolute_difference_in_changes_between_members_as_percent_of_their_mean_size": 1.6}}}, {"quantity": "the upward polarisation in the film's middle, as a share of the bulk's at the same strain, after relaxing from the upward state", "methods_and_checks": ["Each is a shorted, periodic stack at 0 K, relaxed in r²SCAN+rVV10 in VASP from one domain, with interfaces that the learned potential PET-MAD proposed. The other methods are single points on that structure. The electrodes are strained onto the film, by amounts and in cells that can differ between members. An alloy is one ordered arrangement. A stack with an electrode of pure Fe, Co or Ni has collinear spin, and any other has no spin, even if it's magnetic. The barriers' changes on switching also miss our mark. Eight are a mean of 0.7 eV (130%) from measured ones, which is worse than guessing no change. SrRuO₃'s screening length on BaTiO₃ is 2.1 and 3.4 times two measured ones. An electrode twice as thick moved two stacks' changes by 0.05 eV (14 and 10%). Faces of nearly the same energy can have very different barriers, and the search can miss a lower one. Between HfO₂, Hf₀.₅Zr₀.₅O₂ and ZrO₂ on one electrode, beyond the usual shift between those films, 30% of the barriers differed by over 0.25 eV (14% of their mean), and the worst by 2.5 eV, which can reverse the change on switching. So such a difference may come from the face that was found, and not from the film or electrode."], "members": [{"member": "(001), 8 cation planes thick", "note": "Its cell has 80 Å², with an electrode strained by up to 6%. The film is reconstructed at the face that the polarisation points away from, which can move a barrier by several tenths of an eV.", "r²SCAN+rVV10": 0.98}, {"member": "(111), 6 cation planes thick", "note": "Its cell has 46 Å², with an electrode strained by up to 2%.", "r²SCAN+rVV10": 1.09}]}, {"quantity": "the top electrode's electron barrier with the polarisation pointing away from it, less that with it pointing towards it, in eV", "methods_and_checks": ["Each is a shorted, periodic stack at 0 K, relaxed in r²SCAN+rVV10 in VASP from one domain, with interfaces that the learned potential PET-MAD proposed. The other methods are single points on that structure. The electrodes are strained onto the film, by amounts and in cells that can differ between members. An alloy is one ordered arrangement. A stack with an electrode of pure Fe, Co or Ni has collinear spin, and any other has no spin, even if it's magnetic. A barrier is the distance from the Fermi level to the film's band edge, extrapolated to its outermost cations along the straight line of the electrostatic potential at its middle's atoms, whose slope is the field. In a polar (001) fluorite that line is fitted with a tail from each face, which falls to 31% a plane, so its field is the one that the middle would have without the faces' distortions. A cubic electrode on a perovskite starts from one registry in both polarities, and otherwise each polarity has its own lowest interfaces. A change in their bonding can outweigh the imperfect screening, and reverse the sign. The barriers' changes on switching also miss our mark. Eight are a mean of 0.7 eV (130%) from measured ones, which is worse than guessing no change. SrRuO₃'s screening length on BaTiO₃ is 2.1 and 3.4 times two measured ones. An electrode twice as thick moved two stacks' changes by 0.05 eV (14 and 10%). Faces of nearly the same energy can have very different barriers, and the search can miss a lower one. Between HfO₂, Hf₀.₅Zr₀.₅O₂ and ZrO₂ on one electrode, beyond the usual shift between those films, 30% of the barriers differed by over 0.25 eV (14% of their mean), and the worst by 2.5 eV, which can reverse the change on switching. So such a difference may come from the face that was found, and not from the film or electrode."], "members": [{"member": "(001), 8 cation planes thick", "note": "Its cell has 80 Å², with an electrode strained by up to 6%. The film is reconstructed at the face that the polarisation points away from, which can move a barrier by several tenths of an eV.", "r²SCAN+rVV10": 0.04, "PBEsol": 0.0, "LDA": 0.01, "RPBE": -0.01, "TASK": 0.04}, {"member": "(111), 6 cation planes thick", "note": "Its cell has 46 Å², with an electrode strained by up to 2%.", "r²SCAN+rVV10": -0.2, "PBEsol": -0.18, "LDA": -0.18, "RPBE": -0.18, "TASK": -0.2}], "agreement": {"margin": 0.05, "all methods": {"on_each_member's_sign": {"agree": 1, "disagree": 0, "too_close_to_tell": 1}, "on_each_pair's_order": {"agree": 1, "disagree": 0}}, "PBEsol against r²SCAN+rVV10": {"on_each_member's_sign": {"agree": 1, "disagree": 0, "too_close_to_tell": 1}, "on_each_pair's_order": {"agree": 1, "disagree": 0}, "mean_difference": -0.01, "mean_absolute_difference_as_percent_of_the_mean_size": 25.0, "mean_absolute_difference_in_changes_between_members_as_percent_of_their_mean_size": 25.0}, "LDA against r²SCAN+rVV10": {"on_each_member's_sign": {"agree": 1, "disagree": 0, "too_close_to_tell": 1}, "on_each_pair's_order": {"agree": 1, "disagree": 0}, "mean_difference": -0.005, "mean_absolute_difference_as_percent_of_the_mean_size": 20.8, "mean_absolute_difference_in_changes_between_members_as_percent_of_their_mean_size": 20.8}, "RPBE against r²SCAN+rVV10": {"on_each_member's_sign": {"agree": 1, "disagree": 0, "too_close_to_tell": 1}, "on_each_pair's_order": {"agree": 1, "disagree": 0}, "mean_difference": -0.015, "mean_absolute_difference_as_percent_of_the_mean_size": 29.2, "mean_absolute_difference_in_changes_between_members_as_percent_of_their_mean_size": 29.2}, "TASK against r²SCAN+rVV10": {"on_each_member's_sign": {"agree": 1, "disagree": 0, "too_close_to_tell": 1}, "on_each_pair's_order": {"agree": 1, "disagree": 0}, "mean_difference": 0.0, "mean_absolute_difference_as_percent_of_the_mean_size": 0.0, "mean_absolute_difference_in_changes_between_members_as_percent_of_their_mean_size": 0.0}}}, {"quantity": "the top electrode's effective screening length, in Å", "methods_and_checks": ["Each is a shorted, periodic stack at 0 K, relaxed in r²SCAN+rVV10 in VASP from one domain, with interfaces that the learned potential PET-MAD proposed. The other methods are single points on that structure. The electrodes are strained onto the film, by amounts and in cells that can differ between members. An alloy is one ordered arrangement. A stack with an electrode of pure Fe, Co or Ni has collinear spin, and any other has no spin, even if it's magnetic. A barrier is the distance from the Fermi level to the film's band edge, extrapolated to its outermost cations along the straight line of the electrostatic potential at its middle's atoms, whose slope is the field. In a polar (001) fluorite that line is fitted with a tail from each face, which falls to 31% a plane, so its field is the one that the middle would have without the faces' distortions. The effective screening length is ε₀ times the barrier's change on switching, over the displacement field's. A cubic electrode on a perovskite starts from one registry in both polarities, and otherwise each polarity has its own lowest interfaces. A change in their bonding can outweigh the imperfect screening, and reverse the sign. The barriers' changes on switching also miss our mark. Eight are a mean of 0.7 eV (130%) from measured ones, which is worse than guessing no change. SrRuO₃'s screening length on BaTiO₃ is 2.1 and 3.4 times two measured ones. An electrode twice as thick moved two stacks' changes by 0.05 eV (14 and 10%). Faces of nearly the same energy can have very different barriers, and the search can miss a lower one. Between HfO₂, Hf₀.₅Zr₀.₅O₂ and ZrO₂ on one electrode, beyond the usual shift between those films, 30% of the barriers differed by over 0.25 eV (14% of their mean), and the worst by 2.5 eV, which can reverse the change on switching. So such a difference may come from the face that was found, and not from the film or electrode."], "members": [{"member": "(001), 8 cation planes thick", "note": "Its cell has 80 Å², with an electrode strained by up to 6%. The film is reconstructed at the face that the polarisation points away from, which can move a barrier by several tenths of an eV.", "r²SCAN+rVV10": 0.003}, {"member": "(111), 6 cation planes thick", "note": "Its cell has 46 Å², with an electrode strained by up to 2%.", "r²SCAN+rVV10": -0.025}]}, {"quantity": "the field along the polarisation, in MV/cm", "methods_and_checks": ["Each is a shorted, periodic stack at 0 K, relaxed in r²SCAN+rVV10 in VASP from one domain, with interfaces that the learned potential PET-MAD proposed. The other methods are single points on that structure. The electrodes are strained onto the film, by amounts and in cells that can differ between members. An alloy is one ordered arrangement. A stack with an electrode of pure Fe, Co or Ni has collinear spin, and any other has no spin, even if it's magnetic. A barrier is the distance from the Fermi level to the film's band edge, extrapolated to its outermost cations along the straight line of the electrostatic potential at its middle's atoms, whose slope is the field. In a polar (001) fluorite that line is fitted with a tail from each face, which falls to 31% a plane, so its field is the one that the middle would have without the faces' distortions. A cubic electrode on a perovskite starts from one registry in both polarities, and otherwise each polarity has its own lowest interfaces. A change in their bonding can outweigh the imperfect screening, and reverse the sign. The barriers' changes on switching also miss our mark. Eight are a mean of 0.7 eV (130%) from measured ones, which is worse than guessing no change. SrRuO₃'s screening length on BaTiO₃ is 2.1 and 3.4 times two measured ones. An electrode twice as thick moved two stacks' changes by 0.05 eV (14 and 10%). Faces of nearly the same energy can have very different barriers, and the search can miss a lower one. Between HfO₂, Hf₀.₅Zr₀.₅O₂ and ZrO₂ on one electrode, beyond the usual shift between those films, 30% of the barriers differed by over 0.25 eV (14% of their mean), and the worst by 2.5 eV, which can reverse the change on switching. So such a difference may come from the face that was found, and not from the film or electrode."], "members": [{"member": "(001), 8 cation planes thick", "note": "Its cell has 80 Å², with an electrode strained by up to 6%. The film is reconstructed at the face that the polarisation points away from, which can move a barrier by several tenths of an eV.", "r²SCAN+rVV10": -0.22, "PBEsol": -0.02, "LDA": -0.04, "RPBE": 0.05, "TASK": -0.21}, {"member": "(111), 6 cation planes thick", "note": "Its cell has 46 Å², with an electrode strained by up to 2%.", "r²SCAN+rVV10": 1.35, "PBEsol": 1.21, "LDA": 1.19, "RPBE": 1.25, "TASK": 1.38}], "agreement": {"margin": 0.3, "all methods": {"on_each_member's_sign": {"agree": 1, "disagree": 0, "too_close_to_tell": 1}, "on_each_pair's_order": {"agree": 1, "disagree": 0}}, "PBEsol against r²SCAN+rVV10": {"on_each_member's_sign": {"agree": 1, "disagree": 0, "too_close_to_tell": 1}, "on_each_pair's_order": {"agree": 1, "disagree": 0}, "mean_difference": 0.03, "mean_absolute_difference_as_percent_of_the_mean_size": 21.7, "mean_absolute_difference_in_changes_between_members_as_percent_of_their_mean_size": 21.7}, "LDA against r²SCAN+rVV10": {"on_each_member's_sign": {"agree": 1, "disagree": 0, "too_close_to_tell": 1}, "on_each_pair's_order": {"agree": 1, "disagree": 0}, "mean_difference": 0.01, "mean_absolute_difference_as_percent_of_the_mean_size": 21.7, "mean_absolute_difference_in_changes_between_members_as_percent_of_their_mean_size": 21.7}, "RPBE against r²SCAN+rVV10": {"on_each_member's_sign": {"agree": 1, "disagree": 0, "too_close_to_tell": 1}, "on_each_pair's_order": {"agree": 1, "disagree": 0}, "mean_difference": 0.085, "mean_absolute_difference_as_percent_of_the_mean_size": 23.6, "mean_absolute_difference_in_changes_between_members_as_percent_of_their_mean_size": 23.6}, "TASK against r²SCAN+rVV10": {"on_each_member's_sign": {"agree": 1, "disagree": 0, "too_close_to_tell": 1}, "on_each_pair's_order": {"agree": 1, "disagree": 0}, "mean_difference": 0.02, "mean_absolute_difference_as_percent_of_the_mean_size": 2.5, "mean_absolute_difference_in_changes_between_members_as_percent_of_their_mean_size": 1.3}}}]}